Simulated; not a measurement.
{"formula": "Fe4Rh5In", "space_group": "P4/mmm", "property": "magnetic ground state among collinear orders", "method": {"name": "r²SCAN", "program": "dft", "known_error": "On metals of V to Ni other than oxides and halides in our tests, it told rightly whether a magnet has a net moment or is an antiferromagnet in 82 of 96, made strong magnets' net moments 14% too large on average, and gave moments to 13 of 22 that have no magnetic order. Its competing phases and elements may have used any of our builds. Put on one zero, their energies agreed within 0.13 meV per atom in nine of ten, but about one magnetic run in fifty ended in another state."}, "notes": ["The moments are spins alone, and a site's is that within a sphere whose radius is about 0.4 of its atom's shortest bond.", "A label such as Fe1 counts that element's sites, in the structure's order.", "r²SCAN puts the magnetic metals Cr, Fe and Co too low in energy beside many of their compounds, so one that has been made can seem unstable, most of all where that element is among its competing phases.", "Plain r²SCAN's moments in the antiferromagnetic metals that we tested were about right where the measured ones are large, but 1 to 2 μB too high where those are about 2 μB or less. Plain r²SCAN also gives moments, small or large, to many metals that have no magnetic order."], "caution": "Some of these results are doubtful; see the notes after them.", "values": {"magnetic_order": "antiferromagnetic", "kind_of_order_is_decided_in_this_method": true, "net_moment_μB_per_formula_unit": 0.0, "site_moments_μB": {"Fe1": [3.45, -3.45], "Fe2": [3.44, -3.44], "Rh1": [1.11, -1.11], "Rh2": [1.12, -1.12], "Rh3": [0.71, -0.71]}, "list_of_orders": [{"order": "the ground state's order (spins opposed in none of the Fe1–Fe1 pairs at 3.00 Å, none of the Fe1–Fe2 pairs at 3.01 Å and all of the Fe2–Fe2 pairs at 6.57 Å)", "energy_meV_per_magnetic_atom": -14.0}, {"order": "parallel spins", "energy_meV_per_magnetic_atom": 0}, {"order": "spins opposed in none of the Fe1–Fe1 pairs at 3.00 Å, half of the Fe1–Fe2 pairs at 3.01 Å and all of the Fe2–Fe2 pairs at 6.57 Å", "energy_meV_per_magnetic_atom": 34}, {"order": "spins opposed in all of the Fe1–Fe1 pairs at 3.00 Å, all of the Fe1–Fe2 pairs at 3.01 Å and all of the Fe2–Fe2 pairs at 6.57 Å", "energy_meV_per_magnetic_atom": 95}]}, "structure": {"cell": {"a": 3.004, "c": 15.577}, "sites": [["Fe", "2g", 0, 0, 0.096], ["Fe", "2g", 0, 0, 0.2893], ["Rh", "1c", 0.5, 0.5, 0], ["Rh", "2h", 0.5, 0.5, 0.1913], ["Rh", "2h", 0.5, 0.5, 0.3801], ["In", "1b", 0, 0, 0.5]], "relaxed_in": "r²SCAN", "starting_structure": "a calculated one from the Alexandria database"}, "ground_state": {"method": "r²SCAN", "program": "dft", "energy_above_hull_meV_per_atom": 3}, "notes_on_the_results": {"notes": ["By their coarse meshes of k-points, the list's energies can be several meV off.", "Spins are parallel out to 6.01 Å, and opposed in all of the Fe2–Fe2 pairs at 6.56 Å and in none of the Fe1–Fe1 pairs at 6.71 Å.", "This is the lowest state found from 28 collinear starts. The list's distances and energies, per Fe, are from rougher runs with fewer k-points, on the structure relaxed from parallel spins. With the two compared states relaxed and with the full k-points, this state lies 14.3 meV per Fe below parallel spins. The list leaves out further states, from +41 up.", "The ground state leaves out spin–orbit coupling, which is strong on Rh, and can change or remove the moments, and with them the order and any gap."]}}